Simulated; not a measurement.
{"material": "amorphous Ca₀.₇Si₀.₃O₁.₃ on GaN", "family": "amorphous insulators on GaN and silicon carbide", "design": {"channel": "GaN", "host": "Ca", "guest": "Si", "share": 0.3, "nitrogen": 0}, "what": "one periodic stack of amorphous Ca₀.₇Si₀.₃O₁.₃ and GaN(0001), with two interfaces", "formula": "Ca35Ga120H18N120O74Si15", "method": "Quenched from the melt with the learned potential PET-MAD, and partly relaxed in r²SCAN with the channel's inner planes held. The barriers use this stack's line-up, HSE06 edges for the channel, and dielectric-dependent PBE0 edges for the vibrating glass. The channel is two mirrored halves, whose backs are capped with hydrogen and face each other across a gap.", "check_against_measurements": {"summary": "Barriers for holes were compared with 18 photoemission values from three groups, mostly of simple oxides on GaN. A change of insulator within one group's values was 0.63 eV off, against 1.03 eV for predicting no change, but among the metal oxides alone it was hardly better than predicting no change. Barriers for electrons failed the same check (1.6 eV off, no better than no change), and oxynitrides, the interface's own dipole and the other properties are unchecked.", "properties": {"barrier for holes": {"bar": "missed, with an error in a change of 0.63 eV, where 0.5 was allowed and predicting no change gives 1.03", "least_change_taken_as_resolved": "0.65 eV"}}, "failed": {"barrier for electrons": "an error in a change of 1.63 eV, against a bar of 0.50 and 1.60 for predicting no change"}}, "known_limit": "Against 12 measured cases on GaN and SiC, ten of this method's conduction edges were within about 0.8 eV, as often high as low. MgO's was about 3 eV too low, and that of an oxide of Al and Ti 1.5 eV too high. So a change in the barrier for electrons between insulators was no better than predicting none.", "caveats": ["By our own rule, a cell is partly crystallised if its cations' strongest Bragg peak is over half a perfect crystal's. Glassy ones have 0.15 to 0.4 of it, and some lie between.", "The hybrid's gaps of these glasses can miss those of real films by about 2 eV either way. Silica's is 9.9 eV against a measured 8.9 (Afanas'ev and Stesmans, 2000), and MgO's barriers on GaN are 2.3 eV for holes and 0.1 for electrons, against a measured 1.2 and 2.8 (Supardan and colleagues, 2019)."], "quench_ps": 13.8, "partly_crystallised": false, "strongest_bragg_peak_of_the_cations": 0.232, "barriers_ev": {"electrons": 2.456, "holes": 0.725}, "r2scan_gap_at_one_k_point_ev": 1.953, "largest_force_left_ev_angstrom": 0.078, "structure_from_learned_potential": {"lattice_angstrom": [[9.567, 5.524, 0.0], [-9.567, 5.524, 0.0], [0.0, 0.0, 51.245]], "sites_fractional": [["Ga", 0.0024, 0.5006, 0.5476], ["Ga", 0.1705, 0.8346, 0.5483], ["Ga", 0.0039, 0.9979, 0.5488], ["Ga", 0.1645, 0.3269, 0.5501], ["Ga", 0.3329, 0.6674, 0.5439], ["Ga", 0.341, 0.1733, 0.5523], ["Ga", 0.4981, 0.5073, 0.5451], ["Ga", 0.669, 0.8347, 0.5469], ["Ga", 0.5013, 0.0021, 0.5447], ["Ga", 0.6715, 0.337, 0.548], ["Ga", 0.8294, 0.6622, 0.5499], ["Ga", 0.8355, 0.1682, 0.5405], ["N", 0.1687, 0.669, 0.5343], ["N", 0.3345, 0.0057, 0.5355], ["N", 0.1715, 0.1653, 0.5363], ["N", 0.3255, 0.4971, 0.5345], ["N", 0.5016, 0.833, 0.5341], ["N", 0.5023, 0.3388, 0.5361], ["N", 0.6693, 0.6702, 0.5343], ["N", 0.8352, 0.9999, 0.5351], ["N", 0.6682, 0.168, 0.534], ["N", 0.8365, 0.5015, 0.5349], ["N", 0.0, 0.828, 0.5363], ["N", 0.0032, 0.3331, 0.5345], ["Ga", 0.1662, 0.6674, 0.4964], ["Ga", 0.3318, 0.0014, 0.4974], ["Ga", 0.1682, 0.1665, 0.4981], ["Ga", 0.3315, 0.4985, 0.4964], ["Ga", 0.5006, 0.8332, 0.496], ["Ga", 0.4993, 0.3326, 0.4976], ["Ga", 0.668, 0.6669, 0.4966], ["Ga", 0.8342, 0.9983, 0.4963], ["Ga", 0.6659, 0.1676, 0.4957], ["Ga", 0.8337, 0.5008, 0.4973], ["Ga", 0.9997, 0.8317, 0.4978], ["Ga", 0.0029, 0.3354, 0.4963], ["N", 0.0, 0.5, 0.4843], ["N", 0.1667, 0.8333, 0.4843], ["N", 0.0, 0.0, 0.4843], ["N", 0.1667, 0.3333, 0.4843], ["N", 0.3333, 0.6667, 0.4843], ["N", 0.3333, 0.1667, 0.4843], ["N", 0.5, 0.5, 0.4843], ["N", 0.6667, 0.8333, 0.4843], ["N", 0.5, 0.0, 0.4843], ["N", 0.6667, 0.3333, 0.4843], ["N", 0.8333, 0.6667, 0.4843], ["N", 0.8333, 0.1667, 0.4843], ["Ga", 0.0, 0.5, 0.4462], ["Ga", 0.1667, 0.8333, 0.4462], ["Ga", 0.0, 0.0, 0.4462], ["Ga", 0.1667, 0.3333, 0.4462], ["Ga", 0.3333, 0.6667, 0.4462], ["Ga", 0.3333, 0.1667, 0.4462], ["Ga", 0.5, 0.5, 0.4462], ["Ga", 0.6667, 0.8333, 0.4462], ["Ga", 0.5, 0.0, 0.4462], ["Ga", 0.6667, 0.3333, 0.4462], ["Ga", 0.8333, 0.6667, 0.4462], ["Ga", 0.8333, 0.1667, 0.4462], ["N", 0.1667, 0.6667, 0.4337], ["N", 0.3333, 1.0, 0.4337], ["N", 0.1667, 0.1667, 0.4337], ["N", 0.3333, 0.5, 0.4337], ["N", 0.5, 0.8333, 0.4337], ["N", 0.5, 0.3333, 0.4337], ["N", 0.6667, 0.6667, 0.4337], ["N", 0.8333, 1.0, 0.4337], ["N", 0.6667, 0.1667, 0.4337], ["N", 0.8333, 0.5, 0.4337], ["N", 0.0, 0.8333, 0.4337], ["N", 1.0, 0.3333, 0.4337], ["Ga", 0.1667, 0.6667, 0.3955], ["Ga", 0.3333, 1.0, 0.3955], ["Ga", 0.1667, 0.1667, 0.3955], ["Ga", 0.3333, 0.5, 0.3955], ["Ga", 0.5, 0.8333, 0.3955], ["Ga", 0.5, 0.3333, 0.3955], ["Ga", 0.6667, 0.6667, 0.3955], ["Ga", 0.8333, 1.0, 0.3955], ["Ga", 0.6667, 0.1667, 0.3955], ["Ga", 0.8333, 0.5, 0.3955], ["Ga", 0.0, 0.8333, 0.3955], ["Ga", 1.0, 0.3333, 0.3955], ["N", 0.0, 0.5, 0.383], ["N", 0.1667, 0.8333, 0.383], ["N", 0.0, 0.0, 0.383], ["N", 0.1667, 0.3333, 0.383], ["N", 0.3333, 0.6667, 0.383], ["N", 0.3333, 0.1667, 0.383], ["N", 0.5, 0.5, 0.383], ["N", 0.6667, 0.8333, 0.383], ["N", 0.5, 0.0, 0.383], ["N", 0.6667, 0.3333, 0.383], ["N", 0.8333, 0.6667, 0.383], ["N", 0.8333, 0.1667, 0.383], ["Ga", 0.0, 0.5, 0.3448], ["Ga", 0.1667, 0.8333, 0.3448], ["Ga", 0.0, 0.0, 0.3448], ["Ga", 0.1667, 0.3333, 0.3448], ["Ga", 0.3333, 0.6667, 0.3448], ["Ga", 0.3333, 0.1667, 0.3448], ["Ga", 0.5, 0.5, 0.3448], ["Ga", 0.6667, 0.8333, 0.3448], ["Ga", 0.5, 0.0, 0.3448], ["Ga", 0.6667, 0.3333, 0.3448], ["Ga", 0.8333, 0.6667, 0.3448], ["Ga", 0.8333, 0.1667, 0.3448], ["N", 0.1667, 0.6667, 0.3323], ["N", 0.3333, 1.0, 0.3323], ["N", 0.1667, 0.1667, 0.3323], ["N", 0.3333, 0.5, 0.3323], ["N", 0.5, 0.8333, 0.3323], ["N", 0.5, 0.3333, 0.3323], ["N", 0.6667, 0.6667, 0.3323], ["N", 0.8333, 1.0, 0.3323], ["N", 0.6667, 0.1667, 0.3323], ["N", 0.8333, 0.5, 0.3323], ["N", 0.0, 0.8333, 0.3323], ["N", 1.0, 0.3333, 0.3323], ["H", 0.3333, 1.0, 0.3124], ["H", 0.1667, 0.1667, 0.3124], ["H", 0.3333, 0.5, 0.3124], ["H", 0.5, 0.8333, 0.3124], ["H", 0.6667, 0.6667, 0.3124], ["H", 0.6667, 0.1667, 0.3124], ["H", 0.8333, 0.5, 0.3124], ["H", 0.0, 0.8333, 0.3124], ["H", 1.0, 0.3333, 0.3124], ["Ga", 0.9997, 0.501, 0.007], ["Ga", 0.1607, 0.8318, 0.0028], ["Ga", 0.9978, 0.9997, 0.0016], ["Ga", 0.1686, 0.3327, 0.9981], ["Ga", 0.33, 0.6614, 0.9993], ["Ga", 0.3322, 0.1666, 0.0065], ["Ga", 0.4974, 0.4978, 0.9959], ["Ga", 0.6622, 0.8365, 0.9969], ["Ga", 0.4946, 0.9957, 0.9962], ["Ga", 0.6744, 0.3338, 0.9988], ["Ga", 0.8284, 0.6673, 0.002], ["Ga", 0.8308, 0.1657, 0.9965], ["N", 0.166, 0.6682, 0.014], ["N", 0.331, 0.9982, 0.0126], ["N", 0.1648, 0.1656, 0.0135], ["N", 0.334, 0.496, 0.012], ["N", 0.4944, 0.8317, 0.0116], ["N", 0.5033, 0.3338, 0.0111], ["N", 0.6594, 0.6655, 0.0114], ["N", 0.8316, 0.0017, 0.0117], ["N", 0.6633, 0.1617, 0.0111], ["N", 0.8336, 0.5033, 0.014], ["N", 0.9959, 0.8333, 0.0145], ["N", 0.9991, 0.332, 0.0116], ["Ga", 0.1686, 0.6678, 0.0519], ["Ga", 0.3346, 0.9989, 0.0512], ["Ga", 0.165, 0.1666, 0.0516], ["Ga", 0.3341, 0.4995, 0.0498], ["Ga", 0.4999, 0.8335, 0.0495], ["Ga", 0.5028, 0.3364, 0.0505], ["Ga", 0.6642, 0.6671, 0.0497], ["Ga", 0.8317, 0.9997, 0.0498], ["Ga", 0.6662, 0.1651, 0.0493], ["Ga", 0.8321, 0.5006, 0.0519], ["Ga", 0.9991, 0.8334, 0.0517], ["Ga", 0.9995, 0.3304, 0.0506], ["N", 0.0, 0.5, 0.0632], ["N", 0.1667, 0.8333, 0.0632], ["N", 0.0, 0.0, 0.0632], ["N", 0.1667, 0.3333, 0.0632], ["N", 0.3333, 0.6667, 0.0632], ["N", 0.3333, 0.1667, 0.0632], ["N", 0.5, 0.5, 0.0632], ["N", 0.6667, 0.8333, 0.0632], ["N", 0.5, 0.0, 0.0632], ["N", 0.6667, 0.3333, 0.0632], ["N", 0.8333, 0.6667, 0.0632], ["N", 0.8333, 0.1667, 0.0632], ["Ga", 0.0, 0.5, 0.1014], ["Ga", 0.1667, 0.8333, 0.1014], ["Ga", 0.0, 0.0, 0.1014], ["Ga", 0.1667, 0.3333, 0.1014], ["Ga", 0.3333, 0.6667, 0.1014], ["Ga", 0.3333, 0.1667, 0.1014], ["Ga", 0.5, 0.5, 0.1014], ["Ga", 0.6667, 0.8333, 0.1014], ["Ga", 0.5, 0.0, 0.1014], ["Ga", 0.6667, 0.3333, 0.1014], ["Ga", 0.8333, 0.6667, 0.1014], ["Ga", 0.8333, 0.1667, 0.1014], ["N", 0.1667, 0.6667, 0.1139], ["N", 0.3333, 1.0, 0.1139], ["N", 0.1667, 0.1667, 0.1139], ["N", 0.3333, 0.5, 0.1139], ["N", 0.5, 0.8333, 0.1139], ["N", 0.5, 0.3333, 0.1139], ["N", 0.6667, 0.6667, 0.1139], ["N", 0.8333, 1.0, 0.1139], ["N", 0.6667, 0.1667, 0.1139], ["N", 0.8333, 0.5, 0.1139], ["N", 0.0, 0.8333, 0.1139], ["N", 1.0, 0.3333, 0.1139], ["Ga", 0.1667, 0.6667, 0.152], ["Ga", 0.3333, 1.0, 0.152], ["Ga", 0.1667, 0.1667, 0.152], ["Ga", 0.3333, 0.5, 0.152], ["Ga", 0.5, 0.8333, 0.152], ["Ga", 0.5, 0.3333, 0.152], ["Ga", 0.6667, 0.6667, 0.152], ["Ga", 0.8333, 1.0, 0.152], ["Ga", 0.6667, 0.1667, 0.152], ["Ga", 0.8333, 0.5, 0.152], ["Ga", 0.0, 0.8333, 0.152], ["Ga", 1.0, 0.3333, 0.152], ["N", 0.0, 0.5, 0.1645], ["N", 0.1667, 0.8333, 0.1645], ["N", 0.0, 0.0, 0.1645], ["N", 0.1667, 0.3333, 0.1645], ["N", 0.3333, 0.6667, 0.1645], ["N", 0.3333, 0.1667, 0.1645], ["N", 0.5, 0.5, 0.1645], ["N", 0.6667, 0.8333, 0.1645], ["N", 0.5, 0.0, 0.1645], ["N", 0.6667, 0.3333, 0.1645], ["N", 0.8333, 0.6667, 0.1645], ["N", 0.8333, 0.1667, 0.1645], ["Ga", 0.0, 0.5, 0.2027], ["Ga", 0.1667, 0.8333, 0.2027], ["Ga", 0.0, 0.0, 0.2027], ["Ga", 0.1667, 0.3333, 0.2027], ["Ga", 0.3333, 0.6667, 0.2027], ["Ga", 0.3333, 0.1667, 0.2027], ["Ga", 0.5, 0.5, 0.2027], ["Ga", 0.6667, 0.8333, 0.2027], ["Ga", 0.5, 0.0, 0.2027], ["Ga", 0.6667, 0.3333, 0.2027], ["Ga", 0.8333, 0.6667, 0.2027], ["Ga", 0.8333, 0.1667, 0.2027], ["N", 0.1667, 0.6667, 0.2152], ["N", 0.3333, 1.0, 0.2152], ["N", 0.1667, 0.1667, 0.2152], ["N", 0.3333, 0.5, 0.2152], ["N", 0.5, 0.8333, 0.2152], ["N", 0.5, 0.3333, 0.2152], ["N", 0.6667, 0.6667, 0.2152], ["N", 0.8333, 1.0, 0.2152], ["N", 0.6667, 0.1667, 0.2152], ["N", 0.8333, 0.5, 0.2152], ["N", 0.0, 0.8333, 0.2152], ["N", 1.0, 0.3333, 0.2152], ["H", 0.3333, 1.0, 0.2351], ["H", 0.1667, 0.1667, 0.2351], ["H", 0.3333, 0.5, 0.2351], ["H", 0.5, 0.8333, 0.2351], ["H", 0.6667, 0.6667, 0.2351], ["H", 0.6667, 0.1667, 0.2351], ["H", 0.8333, 0.5, 0.2351], ["H", 0.0, 0.8333, 0.2351], ["H", 1.0, 0.3333, 0.2351], ["O", 0.9888, 0.978, 0.5834], ["Si", 0.0885, 0.6727, 0.7629], ["O", 0.7561, 0.7349, 0.7336], ["Ca", 0.1678, 0.7838, 0.6423], ["O", 0.824, 0.3706, 0.8187], ["O", 0.6878, 0.812, 0.8605], ["Si", 0.365, 0.861, 0.5948], ["Ca", 0.7047, 0.2578, 0.8702], ["O", 0.8145, 0.1985, 0.7599], ["Ca", 0.8379, 0.8214, 0.6104], ["Si", 0.6548, 0.1698, 0.7517], ["O", 0.8458, 0.703, 0.9665], ["Ca", 0.659, 0.6877, 0.9399], ["Ca", 0.1505, 0.1338, 0.6079], ["O", 0.8442, 0.1751, 0.9609], ["Si", 0.7575, 0.7027, 0.7026], ["O", 0.0342, 0.0797, 0.8469], ["Ca", 0.8884, 0.3701, 0.9365], ["Si", 0.9229, 0.6713, 0.9087], ["Ca", 0.8136, 0.9181, 0.8228], ["O", 0.5001, 0.9875, 0.5804], ["O", 0.8343, 0.6048, 0.7029], ["O", 0.1092, 0.8661, 0.6761], ["Ca", 0.8324, 0.5892, 0.8138], ["O", 0.2731, 0.9226, 0.8484], ["Ca", 0.435, 0.6252, 0.6663], ["O", 0.9891, 0.8237, 0.9249], ["O", 0.1052, 0.4271, 0.8174], ["O", 0.6039, 0.6292, 0.6897], ["Si", 0.9938, 0.8313, 0.9565], ["O", 0.1586, 0.3114, 0.5852], ["Ca", 0.696, 0.624, 0.8765], ["O", 0.3559, 0.6523, 0.8626], ["Ca", 0.9409, 0.35, 0.726], ["O", 0.4453, 0.9477, 0.8117], ["O", 0.2328, 0.6736, 0.6747], ["O", 0.6015, 0.7261, 0.798], ["O", 0.5302, 0.665, 0.6256], ["O", 0.0725, 0.337, 0.9117], ["O", 0.9928, 0.4413, 0.6854], ["O", 0.3826, 0.9051, 0.6247], ["O", 0.8844, 0.1259, 0.804], ["O", 0.6574, 0.8548, 0.9619], ["O", 0.54, 0.8716, 0.8932], ["O", 0.6276, 0.5075, 0.8398], ["Si", 0.5145, 0.5729, 0.7828], ["Ca", 0.9429, 0.8391, 0.7661], ["Ca", 0.1132, 0.5332, 0.8865], ["O", 0.5849, 0.2021, 0.7767], ["Si", 0.4295, 0.6995, 0.8914], ["O", 0.1687, 0.2979, 0.9641], ["Ca", 0.0954, 0.7142, 0.7067], ["O", 0.5579, 0.0032, 0.7458], ["Ca", 0.8115, 0.4858, 0.6662], ["O", 0.3725, 0.7101, 0.5883], ["O", 0.5014, 0.4881, 0.9599], ["O", 0.8074, 0.0026, 0.9021], ["O", 0.7066, 0.2901, 0.7291], ["O", 0.0411, 0.5395, 0.638], ["O", 0.7897, 0.6324, 0.5849], ["O", 0.009, 0.5952, 0.917], ["Ca", 0.972, 0.1853, 0.876], ["Ca", 0.5963, 0.3593, 0.9359], ["O", 0.7549, 0.5721, 0.9156], ["O", 0.2771, 0.6257, 0.9658], ["Ca", 0.0588, 0.8883, 0.8484], ["O", 0.6638, 0.3671, 0.634], ["O", 0.2077, 0.7025, 0.7844], ["O", 0.6774, 0.3262, 0.5828], ["O", 0.8597, 0.8425, 0.6846], ["Ca", 0.2162, 0.4937, 0.7751], ["Si", 0.118, 0.5161, 0.664], ["Ca", 0.7298, 0.4992, 0.7444], ["O", 0.1253, 0.8179, 0.967], ["Ca", 0.0, 0.1442, 0.9393], ["O", 0.3679, 0.1938, 0.5884], ["O", 0.3052, 0.6661, 0.9115], ["O", 0.0341, 0.6038, 0.8373], ["Si", 0.9716, 0.8553, 0.6622], ["O", 0.857, 0.9845, 0.7616], ["O", 0.4619, 0.9857, 0.9613], ["Ca", 0.3631, 0.9656, 0.7726], ["O", 0.384, 0.4596, 0.8021], ["O", 0.9256, 0.6151, 0.7709], ["Si", 0.6945, 0.9391, 0.8782], ["O", 0.0134, 0.981, 0.9654], ["O", 0.6887, 0.2461, 0.913], ["Ca", 0.8663, 0.5021, 0.6065], ["O", 0.7324, 0.3708, 0.9656], ["Ca", 0.1706, 0.4818, 0.6079], ["Ca", 0.2627, 0.7303, 0.8285], ["Si", 0.9788, 0.4377, 0.8321], ["O", 0.0715, 0.2573, 0.7665], ["O", 0.1388, 0.8234, 0.7479], ["O", 0.9296, 0.7165, 0.8786], ["Si", 0.9119, 0.1392, 0.7728], ["O", 0.3169, 0.0983, 0.8076], ["O", 0.949, 0.3625, 0.861], ["O", 0.2147, 0.8279, 0.5835], ["Ca", 0.5676, 0.4359, 0.6029], ["O", 0.6164, 0.507, 0.779], ["O", 0.2121, 0.4518, 0.6528], ["Si", 0.5142, 0.6897, 0.5956], ["O", 0.0886, 0.5603, 0.7417], ["O", 0.6521, 0.8227, 0.5833], ["O", 0.5272, 0.1724, 0.8401], ["Ca", 0.649, 0.0297, 0.9364], ["O", 0.4755, 0.5463, 0.58], ["O", 0.4441, 0.6005, 0.7575], ["O", 0.0092, 0.9759, 0.6404], ["O", 0.9055, 0.7094, 0.6438], ["O", 0.9328, 0.8207, 0.8103], ["O", 0.5087, 0.6158, 0.901], ["Ca", 0.1309, 0.2292, 0.8145], ["Ca", 0.279, 0.7902, 0.9428], ["Ca", 0.2894, 0.4778, 0.9381], ["O", 0.0255, 0.5011, 0.5819], ["Ca", 0.6847, 0.138, 0.8135], ["O", 0.7272, 0.0657, 0.858], ["Ca", 0.6264, 0.8303, 0.7514], ["Ca", 0.5413, 0.159, 0.6114], ["Si", 0.3863, 0.0367, 0.8287], ["Ca", 0.5005, 0.6126, 0.8364], ["Ca", 0.5173, 0.3256, 0.8092]]}, "structure_after_r2scan": {"lattice_angstrom": [[9.567, 5.524, 0.0], [-9.567, 5.524, 0.0], [0.0, 0.0, 51.245]], "sites_fractional": [["Ga", 0.0028, 0.4997, 0.548], ["Ga", 0.1701, 0.8332, 0.5482], ["Ga", 0.0036, 0.9964, 0.5489], ["Ga", 0.1643, 0.3255, 0.5503], ["Ga", 0.3326, 0.6661, 0.5448], ["Ga", 0.3406, 0.1715, 0.5525], ["Ga", 0.4979, 0.5059, 0.5453], ["Ga", 0.6682, 0.833, 0.5471], ["Ga", 0.501, 0.0005, 0.5448], ["Ga", 0.6717, 0.3351, 0.5484], ["Ga", 0.8288, 0.6601, 0.5499], ["Ga", 0.8355, 0.1672, 0.541], ["N", 0.1688, 0.6678, 0.5345], ["N", 0.3345, 0.0045, 0.5355], ["N", 0.1714, 0.1642, 0.5364], ["N", 0.3258, 0.4965, 0.5346], ["N", 0.5014, 0.8318, 0.5342], ["N", 0.5026, 0.3377, 0.5364], ["N", 0.6689, 0.669, 0.5344], ["N", 0.8348, 0.9986, 0.5353], ["N", 0.6678, 0.1665, 0.5341], ["N", 0.8364, 0.4997, 0.535], ["N", 0.9997, 0.8266, 0.5363], ["N", 0.0032, 0.3321, 0.5347], ["Ga", 0.1664, 0.6673, 0.4967], ["Ga", 0.3319, 0.0014, 0.4974], ["Ga", 0.1684, 0.1666, 0.4982], ["Ga", 0.3314, 0.4987, 0.4966], ["Ga", 0.5004, 0.8329, 0.4962], ["Ga", 0.4994, 0.3326, 0.4978], ["Ga", 0.668, 0.6668, 0.4967], ["Ga", 0.834, 0.9982, 0.4964], ["Ga", 0.6659, 0.1675, 0.4959], ["Ga", 0.8338, 0.5007, 0.4974], ["Ga", 0.9996, 0.8314, 0.4979], ["Ga", 0.003, 0.3355, 0.4965], ["N", 0.0, 0.5, 0.4843], ["N", 0.1667, 0.8333, 0.4843], ["N", 0.0, 0.0, 0.4843], ["N", 0.1667, 0.3333, 0.4843], ["N", 0.3333, 0.6667, 0.4843], ["N", 0.3333, 0.1667, 0.4843], ["N", 0.5, 0.5, 0.4843], ["N", 0.6667, 0.8333, 0.4843], ["N", 0.5, 0.0, 0.4843], ["N", 0.6667, 0.3333, 0.4843], ["N", 0.8333, 0.6667, 0.4843], ["N", 0.8333, 0.1667, 0.4843], ["Ga", 0.0, 0.5, 0.4462], ["Ga", 0.1667, 0.8333, 0.4462], ["Ga", 0.0, 0.0, 0.4462], ["Ga", 0.1667, 0.3333, 0.4462], ["Ga", 0.3333, 0.6667, 0.4462], ["Ga", 0.3333, 0.1667, 0.4462], ["Ga", 0.5, 0.5, 0.4462], ["Ga", 0.6667, 0.8333, 0.4462], ["Ga", 0.5, 0.0, 0.4462], ["Ga", 0.6667, 0.3333, 0.4462], ["Ga", 0.8333, 0.6667, 0.4462], ["Ga", 0.8333, 0.1667, 0.4462], ["N", 0.1667, 0.6667, 0.4337], ["N", 0.3333, 1.0, 0.4337], ["N", 0.1667, 0.1667, 0.4337], ["N", 0.3333, 0.5, 0.4337], ["N", 0.5, 0.8333, 0.4337], ["N", 0.5, 0.3333, 0.4337], ["N", 0.6667, 0.6667, 0.4337], ["N", 0.8333, 1.0, 0.4337], ["N", 0.6667, 0.1667, 0.4337], ["N", 0.8333, 0.5, 0.4337], ["N", 0.0, 0.8333, 0.4337], ["N", 1.0, 0.3333, 0.4337], ["Ga", 0.1667, 0.6667, 0.3955], ["Ga", 0.3333, 1.0, 0.3955], ["Ga", 0.1667, 0.1667, 0.3955], ["Ga", 0.3333, 0.5, 0.3955], ["Ga", 0.5, 0.8333, 0.3955], ["Ga", 0.5, 0.3333, 0.3955], ["Ga", 0.6667, 0.6667, 0.3955], ["Ga", 0.8333, 1.0, 0.3955], ["Ga", 0.6667, 0.1667, 0.3955], ["Ga", 0.8333, 0.5, 0.3955], ["Ga", 0.0, 0.8333, 0.3955], ["Ga", 1.0, 0.3333, 0.3955], ["N", 0.0, 0.5, 0.383], ["N", 0.1667, 0.8333, 0.383], ["N", 0.0, 0.0, 0.383], ["N", 0.1667, 0.3333, 0.383], ["N", 0.3333, 0.6667, 0.383], ["N", 0.3333, 0.1667, 0.383], ["N", 0.5, 0.5, 0.383], ["N", 0.6667, 0.8333, 0.383], ["N", 0.5, 0.0, 0.383], ["N", 0.6667, 0.3333, 0.383], ["N", 0.8333, 0.6667, 0.383], ["N", 0.8333, 0.1667, 0.383], ["Ga", 0.0, 0.5, 0.3448], ["Ga", 0.1667, 0.8333, 0.3448], ["Ga", 0.0, 0.0, 0.3448], ["Ga", 0.1667, 0.3333, 0.3448], ["Ga", 0.3333, 0.6667, 0.3448], ["Ga", 0.3333, 0.1667, 0.3448], ["Ga", 0.5, 0.5, 0.3448], ["Ga", 0.6667, 0.8333, 0.3448], ["Ga", 0.5, 0.0, 0.3448], ["Ga", 0.6667, 0.3333, 0.3448], ["Ga", 0.8333, 0.6667, 0.3448], ["Ga", 0.8333, 0.1667, 0.3448], ["N", 0.1667, 0.6667, 0.3323], ["N", 0.3333, 1.0, 0.3323], ["N", 0.1667, 0.1667, 0.3323], ["N", 0.3333, 0.5, 0.3323], ["N", 0.5, 0.8333, 0.3323], ["N", 0.5, 0.3333, 0.3323], ["N", 0.6667, 0.6667, 0.3323], ["N", 0.8333, 1.0, 0.3323], ["N", 0.6667, 0.1667, 0.3323], ["N", 0.8333, 0.5, 0.3323], ["N", 0.0, 0.8333, 0.3323], ["N", 1.0, 0.3333, 0.3323], ["H", 0.3333, 1.0, 0.3124], ["H", 0.1667, 0.1667, 0.3124], ["H", 0.3333, 0.5, 0.3124], ["H", 0.5, 0.8333, 0.3124], ["H", 0.6667, 0.6667, 0.3124], ["H", 0.6667, 0.1667, 0.3124], ["H", 0.8333, 0.5, 0.3124], ["H", 0.0, 0.8333, 0.3124], ["H", 1.0, 0.3333, 0.3124], ["Ga", 0.0009, 0.5024, 0.0063], ["Ga", 0.1619, 0.8329, 0.0027], ["Ga", 0.9991, 0.0009, 0.0017], ["Ga", 0.1698, 0.3336, 0.9981], ["Ga", 0.3302, 0.6623, 0.9991], ["Ga", 0.333, 0.1677, 0.0061], ["Ga", 0.4989, 0.4994, 0.9958], ["Ga", 0.6635, 0.838, 0.9969], ["Ga", 0.4959, 0.9969, 0.9963], ["Ga", 0.6758, 0.335, 0.9983], ["Ga", 0.8298, 0.6687, 0.0019], ["Ga", 0.8324, 0.1672, 0.9965], ["N", 0.1669, 0.6695, 0.0139], ["N", 0.3321, 0.9995, 0.0125], ["N", 0.1659, 0.1665, 0.0136], ["N", 0.3351, 0.4975, 0.0119], ["N", 0.4954, 0.8325, 0.0116], ["N", 0.5044, 0.3348, 0.0109], ["N", 0.6611, 0.6671, 0.0114], ["N", 0.8329, 0.0029, 0.0117], ["N", 0.6649, 0.1632, 0.011], ["N", 0.8346, 0.5044, 0.0138], ["N", 0.9973, 0.8345, 0.0145], ["N", 0.0005, 0.3335, 0.0116], ["Ga", 0.1685, 0.6678, 0.0517], ["Ga", 0.3347, 0.9991, 0.051], ["Ga", 0.1652, 0.1668, 0.0514], ["Ga", 0.3343, 0.4998, 0.0496], ["Ga", 0.4999, 0.8335, 0.0494], ["Ga", 0.5029, 0.3365, 0.0502], ["Ga", 0.6643, 0.6673, 0.0495], ["Ga", 0.8317, 0.9999, 0.0497], ["Ga", 0.6663, 0.1652, 0.0492], ["Ga", 0.8323, 0.5007, 0.0516], ["Ga", 0.9992, 0.8335, 0.0516], ["Ga", 0.9996, 0.3307, 0.0504], ["N", 0.0, 0.5, 0.0632], ["N", 0.1667, 0.8333, 0.0632], ["N", 0.0, 0.0, 0.0632], ["N", 0.1667, 0.3333, 0.0632], ["N", 0.3333, 0.6667, 0.0632], ["N", 0.3333, 0.1667, 0.0632], ["N", 0.5, 0.5, 0.0632], ["N", 0.6667, 0.8333, 0.0632], ["N", 0.5, 0.0, 0.0632], ["N", 0.6667, 0.3333, 0.0632], ["N", 0.8333, 0.6667, 0.0632], ["N", 0.8333, 0.1667, 0.0632], ["Ga", 0.0, 0.5, 0.1014], ["Ga", 0.1667, 0.8333, 0.1014], ["Ga", 0.0, 0.0, 0.1014], ["Ga", 0.1667, 0.3333, 0.1014], ["Ga", 0.3333, 0.6667, 0.1014], ["Ga", 0.3333, 0.1667, 0.1014], ["Ga", 0.5, 0.5, 0.1014], ["Ga", 0.6667, 0.8333, 0.1014], ["Ga", 0.5, 0.0, 0.1014], ["Ga", 0.6667, 0.3333, 0.1014], ["Ga", 0.8333, 0.6667, 0.1014], ["Ga", 0.8333, 0.1667, 0.1014], ["N", 0.1667, 0.6667, 0.1139], ["N", 0.3333, 1.0, 0.1139], ["N", 0.1667, 0.1667, 0.1139], ["N", 0.3333, 0.5, 0.1139], ["N", 0.5, 0.8333, 0.1139], ["N", 0.5, 0.3333, 0.1139], ["N", 0.6667, 0.6667, 0.1139], ["N", 0.8333, 1.0, 0.1139], ["N", 0.6667, 0.1667, 0.1139], ["N", 0.8333, 0.5, 0.1139], ["N", 0.0, 0.8333, 0.1139], ["N", 1.0, 0.3333, 0.1139], ["Ga", 0.1667, 0.6667, 0.152], ["Ga", 0.3333, 1.0, 0.152], ["Ga", 0.1667, 0.1667, 0.152], ["Ga", 0.3333, 0.5, 0.152], ["Ga", 0.5, 0.8333, 0.152], ["Ga", 0.5, 0.3333, 0.152], ["Ga", 0.6667, 0.6667, 0.152], ["Ga", 0.8333, 1.0, 0.152], ["Ga", 0.6667, 0.1667, 0.152], ["Ga", 0.8333, 0.5, 0.152], ["Ga", 0.0, 0.8333, 0.152], ["Ga", 1.0, 0.3333, 0.152], ["N", 0.0, 0.5, 0.1645], ["N", 0.1667, 0.8333, 0.1645], ["N", 0.0, 0.0, 0.1645], ["N", 0.1667, 0.3333, 0.1645], ["N", 0.3333, 0.6667, 0.1645], ["N", 0.3333, 0.1667, 0.1645], ["N", 0.5, 0.5, 0.1645], ["N", 0.6667, 0.8333, 0.1645], ["N", 0.5, 0.0, 0.1645], ["N", 0.6667, 0.3333, 0.1645], ["N", 0.8333, 0.6667, 0.1645], ["N", 0.8333, 0.1667, 0.1645], ["Ga", 0.0, 0.5, 0.2027], ["Ga", 0.1667, 0.8333, 0.2027], ["Ga", 0.0, 0.0, 0.2027], ["Ga", 0.1667, 0.3333, 0.2027], ["Ga", 0.3333, 0.6667, 0.2027], ["Ga", 0.3333, 0.1667, 0.2027], ["Ga", 0.5, 0.5, 0.2027], ["Ga", 0.6667, 0.8333, 0.2027], ["Ga", 0.5, 0.0, 0.2027], ["Ga", 0.6667, 0.3333, 0.2027], ["Ga", 0.8333, 0.6667, 0.2027], ["Ga", 0.8333, 0.1667, 0.2027], ["N", 0.1667, 0.6667, 0.2152], ["N", 0.3333, 1.0, 0.2152], ["N", 0.1667, 0.1667, 0.2152], ["N", 0.3333, 0.5, 0.2152], ["N", 0.5, 0.8333, 0.2152], ["N", 0.5, 0.3333, 0.2152], ["N", 0.6667, 0.6667, 0.2152], ["N", 0.8333, 1.0, 0.2152], ["N", 0.6667, 0.1667, 0.2152], ["N", 0.8333, 0.5, 0.2152], ["N", 0.0, 0.8333, 0.2152], ["N", 1.0, 0.3333, 0.2152], ["H", 0.3333, 1.0, 0.2351], ["H", 0.1667, 0.1667, 0.2351], ["H", 0.3333, 0.5, 0.2351], ["H", 0.5, 0.8333, 0.2351], ["H", 0.6667, 0.6667, 0.2351], ["H", 0.6667, 0.1667, 0.2351], ["H", 0.8333, 0.5, 0.2351], ["H", 0.0, 0.8333, 0.2351], ["H", 1.0, 0.3333, 0.2351], ["O", 0.9895, 0.9763, 0.5834], ["Si", 0.0872, 0.6794, 0.7627], ["O", 0.7523, 0.7375, 0.7327], ["Ca", 0.1654, 0.7753, 0.6425], ["O", 0.8331, 0.3799, 0.8186], ["O", 0.6954, 0.8176, 0.8606], ["Si", 0.3632, 0.8578, 0.5945], ["Ca", 0.713, 0.2631, 0.8685], ["O", 0.7953, 0.1944, 0.7637], ["Ca", 0.8386, 0.8173, 0.6101], ["Si", 0.6473, 0.1737, 0.7504], ["O", 0.8487, 0.7062, 0.9665], ["Ca", 0.6623, 0.6913, 0.9396], ["Ca", 0.1493, 0.1308, 0.6084], ["O", 0.8474, 0.1777, 0.961], ["Si", 0.7556, 0.7016, 0.7019], ["O", 0.0437, 0.0897, 0.8472], ["Ca", 0.8954, 0.3745, 0.9355], ["Si", 0.9309, 0.6799, 0.9082], ["Ca", 0.8207, 0.9291, 0.8232], ["O", 0.4987, 0.9859, 0.5806], ["O", 0.8338, 0.6053, 0.7029], ["O", 0.1068, 0.8614, 0.6754], ["Ca", 0.8408, 0.5975, 0.8139], ["O", 0.2865, 0.9359, 0.8482], ["Ca", 0.4284, 0.6154, 0.6669], ["O", 0.993, 0.83, 0.925], ["O", 0.111, 0.431, 0.8162], ["O", 0.6025, 0.6235, 0.6887], ["Si", 0.9967, 0.8346, 0.9565], ["O", 0.1565, 0.3084, 0.5854], ["Ca", 0.7029, 0.6291, 0.8758], ["O", 0.3634, 0.6596, 0.8622], ["Ca", 0.9474, 0.3485, 0.7277], ["O", 0.4503, 0.9616, 0.8096], ["O", 0.228, 0.6655, 0.6747], ["O", 0.6047, 0.737, 0.7972], ["O", 0.5169, 0.6597, 0.6256], ["O", 0.0747, 0.3428, 0.9122], ["O", 0.9892, 0.435, 0.6864], ["O", 0.3801, 0.8955, 0.6246], ["O", 0.9027, 0.1353, 0.8028], ["O", 0.6599, 0.8568, 0.962], ["O", 0.5466, 0.8765, 0.8932], ["O", 0.6345, 0.5165, 0.8389], ["Si", 0.5177, 0.5842, 0.782], ["Ca", 0.9339, 0.839, 0.7653], ["Ca", 0.1197, 0.5433, 0.8855], ["O", 0.5736, 0.2138, 0.7737], ["Si", 0.4364, 0.7043, 0.8911], ["O", 0.1726, 0.2993, 0.9642], ["Ca", 0.094, 0.7121, 0.7065], ["O", 0.5496, 0.0074, 0.7447], ["Ca", 0.8049, 0.4745, 0.6674], ["O", 0.3708, 0.7074, 0.587], ["O", 0.5047, 0.492, 0.9599], ["O", 0.8131, 0.0082, 0.9024], ["O", 0.7133, 0.2922, 0.7277], ["O", 0.0347, 0.5304, 0.6387], ["O", 0.7881, 0.6275, 0.5848], ["O", 0.0182, 0.6054, 0.917], ["Ca", 0.9777, 0.1918, 0.8762], ["Ca", 0.6065, 0.3671, 0.9343], ["O", 0.7634, 0.5801, 0.9153], ["O", 0.2738, 0.6264, 0.9658], ["Ca", 0.0697, 0.9, 0.8476], ["O", 0.6599, 0.362, 0.6344], ["O", 0.2062, 0.7104, 0.7843], ["O", 0.677, 0.3211, 0.5832], ["O", 0.8576, 0.8404, 0.6837], ["Ca", 0.2168, 0.5031, 0.7742], ["Si", 0.1121, 0.5068, 0.6646], ["Ca", 0.7285, 0.4986, 0.7439], ["O", 0.1281, 0.8205, 0.967], ["Ca", 0.0034, 0.1466, 0.939], ["O", 0.3673, 0.1915, 0.5886], ["O", 0.3115, 0.6686, 0.9113], ["O", 0.0468, 0.611, 0.8377], ["Si", 0.9693, 0.85, 0.6616], ["O", 0.8583, 0.9936, 0.7596], ["O", 0.4643, 0.9867, 0.9614], ["Ca", 0.3576, 0.9746, 0.7714], ["O", 0.3888, 0.4692, 0.8014], ["O", 0.9244, 0.6202, 0.7708], ["Si", 0.7012, 0.9446, 0.8782], ["O", 0.0156, 0.9837, 0.9657], ["O", 0.6967, 0.2528, 0.9119], ["Ca", 0.8645, 0.499, 0.6073], ["O", 0.7355, 0.3723, 0.9653], ["Ca", 0.1678, 0.4771, 0.6087], ["Ca", 0.2732, 0.7433, 0.8277], ["Si", 0.9888, 0.4451, 0.8316], ["O", 0.0578, 0.2739, 0.7604], ["O", 0.1354, 0.8288, 0.7474], ["O", 0.9385, 0.7252, 0.8782], ["Si", 0.9116, 0.1469, 0.7713], ["O", 0.3174, 0.1099, 0.8082], ["O", 0.9584, 0.3688, 0.8605], ["O", 0.2137, 0.8271, 0.5834], ["Ca", 0.5645, 0.4286, 0.603], ["O", 0.6204, 0.5197, 0.778], ["O", 0.2043, 0.4409, 0.6532], ["Si", 0.5106, 0.6854, 0.5954], ["O", 0.0886, 0.5666, 0.7418], ["O", 0.6507, 0.8177, 0.5836], ["O", 0.5378, 0.1853, 0.8383], ["Ca", 0.6527, 0.0336, 0.9362], ["O", 0.4751, 0.5423, 0.5802], ["O", 0.4443, 0.6115, 0.7571], ["O", 0.0069, 0.9713, 0.6399], ["O", 0.9028, 0.7033, 0.6435], ["O", 0.9376, 0.8298, 0.8101], ["O", 0.516, 0.6207, 0.9006], ["Ca", 0.1401, 0.2353, 0.815], ["Ca", 0.2803, 0.7923, 0.942], ["Ca", 0.2913, 0.48, 0.938], ["O", 0.025, 0.5001, 0.5824], ["Ca", 0.6931, 0.1527, 0.8098], ["O", 0.7356, 0.0707, 0.8578], ["Ca", 0.6254, 0.8387, 0.7502], ["Ca", 0.5426, 0.1546, 0.6122], ["Si", 0.3947, 0.0494, 0.8277], ["Ca", 0.5078, 0.6214, 0.8356], ["Ca", 0.5187, 0.3368, 0.8077]]}, "definitions": "The barrier for holes is the channel's valence edge less the insulator's, and that for electrons is the insulator's conduction edge less the channel's. By our own rule, the glass's valence edge passes over one filled level for every 20 anions, which in oxides usually puts it 0.2 to 0.7 eV under the highest, and with nitrogen can put it further. Its conduction edge passes over up to as many empty levels that are spread over fewer than ten atoms.", "run_times": ["r²SCAN and HSE06 on the channel's crystal (4 atoms): 11 s on 16 vCPUs (Intel Xeon).", "melt, quench and vibrations of the glass with PET-MAD, 6 runs (115 atoms): 1,193 to 2,113 s each on 4 vCPUs (Intel Xeon).", "r²SCAN relaxation of the glass in the DFT code, 6 runs (115 atoms): 186 to 749 s each on 16 vCPUs (AMD EPYC).", "levels of the glass in the DFT code, once with HSE06 and twice with dielectric-dependent PBE0, 6 runs (115 atoms): 310 to 515 s each on 16 vCPUs (AMD EPYC).", "melt and quench of the insulator on the channel with PET-MAD, 10 runs (292 atoms): 948 to 1,615 s each on 16 vCPUs (AMD EPYC, Intel Xeon).", "r²SCAN relaxation of the stack in the DFT code, 10 runs (382 atoms): 313 to 1,161 s each on 16 vCPUs (Intel Xeon)."]}